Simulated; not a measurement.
{"material": "amorphous Zr₉₁La₉ oxide", "nominal_atomic_percent": {"La": 3.05, "O": 66.16, "Zr": 30.8}, "how_its_cells_were_made": "The learned potential PET-MAD-S 1.6 cooled 6 melts of about 100 atoms (starting temperature 3700 to 4300 K) at 82 to 250 K/ps, with its pressure corrected to DFT's, to 45% of their starting temperature, and then to 300 K in a few ps. VASP, in r²SCAN+rVV10 without spin, then relaxed each glass's atoms and volume at 0 K. Springs kept the hot anions from pairing. So fast a quench leaves more disorder than a real glass has, and the composition may really crystallise or unmix.", "cell": "Number 6 of 6. One cell's values scatter about the glass's.", "atoms_in_the_cell": {"La": 2, "O": 65, "Zr": 31}, "structure": {"method": "A learned potential's quench, last relaxed in r²SCAN+rVV10 by our DFT code.", "cubic_cell_side_angstrom": 10.717, "positions_angstrom": {"La": [[8.29, 3.43, 7.97], [9.69, 0.47, 5.82]], "O": [[4.24, 10.02, 7.22], [10.49, 7.73, 2.35], [3.66, 7.42, 7.38], [7.79, 9.51, 10.47], [4.86, 3.73, 0.2], [3.01, 9.08, 1.99], [10.27, 4.62, 7.08], [1.57, 9.41, 7.62], [5.58, 2.59, 2.79], [3.28, 5.04, 8.59], [4.66, 1.25, 0.52], [1.24, 6.5, 8.07], [9.46, 5.94, 0.71], [1.1, 3.8, 5.22], [2.2, 8.66, 10.15], [7.97, 7.56, 3.07], [0.59, 9.19, 4.67], [3.62, 1.14, 5.29], [1.92, 0.51, 9.49], [8.55, 6.21, 5.32], [7.61, 1.0, 7.27], [5.77, 9.24, 2.08], [5.86, 10.05, 5.19], [1.88, 2.74, 8.15], [10.66, 2.46, 1.06], [1.29, 0.74, 5.94], [9.55, 9.59, 8.06], [5.84, 4.09, 8.27], [7.39, 1.83, 9.79], [2.79, 0.97, 2.37], [2.65, 5.91, 5.66], [8.36, 9.02, 5.25], [3.7, 3.72, 6.61], [0.25, 0.78, 3.54], [4.42, 1.56, 8.09], [2.55, 6.72, 2.68], [10.32, 8.06, 10.36], [8.8, 2.88, 5.47], [10.0, 0.45, 10.27], [5.58, 4.76, 5.14], [6.85, 9.23, 7.98], [5.7, 5.88, 2.33], [0.42, 6.39, 4.76], [0.89, 10.04, 1.05], [9.92, 1.73, 8.17], [5.49, 7.69, 4.17], [2.42, 2.89, 10.67], [1.53, 6.23, 10.65], [6.3, 6.95, 6.45], [0.01, 4.55, 2.98], [10.08, 4.01, 9.79], [3.2, 3.79, 3.28], [8.77, 9.8, 2.21], [7.93, 0.64, 4.09], [3.02, 8.88, 5.02], [8.14, 4.44, 3.38], [8.65, 6.52, 8.56], [7.39, 4.2, 0.53], [7.07, 7.17, 0.34], [8.23, 2.11, 1.92], [4.56, 9.53, 10.1], [10.23, 7.8, 6.49], [6.07, 2.25, 5.48], [5.34, 6.62, 9.11], [4.16, 6.91, 0.5]], "Zr": [[9.37, 4.08, 1.46], [5.86, 5.58, 0.31], [1.42, 7.83, 1.26], [10.12, 0.57, 1.78], [4.95, 5.46, 7.14], [3.86, 3.17, 9.07], [1.82, 5.24, 3.79], [0.47, 2.24, 9.75], [4.77, 8.49, 6.0], [7.09, 9.53, 3.57], [3.1, 6.96, 9.37], [2.62, 0.53, 7.42], [5.74, 0.67, 6.7], [8.34, 7.83, 7.09], [10.39, 6.04, 9.51], [9.84, 4.56, 4.98], [4.48, 7.69, 2.38], [6.52, 2.34, 0.74], [3.54, 2.66, 1.62], [6.79, 6.06, 4.18], [7.39, 2.51, 3.9], [1.64, 4.53, 7.02], [4.3, 3.0, 4.87], [6.14, 8.51, 9.74], [8.31, 0.15, 9.03], [2.05, 10.69, 4.18], [3.15, 10.45, 0.49], [8.75, 8.0, 1.08], [0.49, 9.63, 9.39], [9.8, 7.86, 4.29], [1.54, 7.79, 6.24]]}}, "density": {"method": "The volume that VASP's r²SCAN+rVV10 gave after the learned potential's quench.", "known_error": "It was 4% from the measured density (root mean square) in 45 oxide glasses and dense films.", "g_per_cm3": 5.59}, "thermal_conductivity": {"method": "Calculated by the harmonic theory of Allen and Feldman, in r²SCAN+rVV10 without spin, by our plane-wave PAW DFT code. That relaxed the cell's atoms again at its volume, to 0.003 eV/Å, and found its force constants by perturbation theory, at 500 eV and Γ. They were interpolated to 4×4×4 wavevectors, with the long-ranged forces of the Born charges. A mode's diffusivity sums its couplings to the others by the heat flux, and we gave that sum's delta function a Gaussian's standard deviation of 1.1 meV, which is four spacings of the lower half of the modes. The modes have Bose–Einstein statistics, and the structure is frozen at every temperature. Anharmonicity, the long free paths of sound waves, any electrons' heat and a film's interfaces are left out.", "known_error": "It usually reads low, and it failed its check on films. For about 55 bulk oxide glasses at room temperature, it gave a median 0.8 of the measured value, and 0.65 to 1.1 for eight in ten. About a quarter of those were measured as diffusivities, which we multiplied by our own heat capacities. For 19 oxide and nitride films the median was 0.8 too, but that range was 0.5 to 1.6, and it predicted the changes between one laboratory's films no better than assuming none. In–Zn and In–Ga–Zn oxides read 0.45 to 0.75, and no oxide of Hf or Zr could be checked. Other temperatures are nearly unchecked, and the cold values can be much lower still, as Si₃N₄'s was at 100 K.", "at_300_k_w_per_m_k": 1.01, "along_x_y_and_z_at_300_k_w_per_m_k": [1.07, 0.996, 0.964], "by_temperature_w_per_m_k": {"100 K": 0.481, "150 K": 0.692, "200 K": 0.84, "250 K": 0.941, "300 K": 1.01, "400 K": 1.1, "500 K": 1.14, "600 K": 1.17}}, "dielectric_response": {"method": "Perturbation theory in r²SCAN+rVV10 by our DFT code, on a shifted 2×2×2 mesh, with the ions' part from the harmonic modes at Γ. One soft mode can dominate that part in a cell.", "known_error": "These weren't themselves checked against measurements. In 356 oxide cells both constants were a median 2% above those of a method in VASP, whose static constant erred by about 25% against measured oxides. That one was 1.6 to 1.8 times too high for five of nine films with much La or Zr, and only 0.4 to 0.6 of the four highest measured constants, those of Nb₂O₅, SrTa₂O₆, LaLuO₃ and a bismuth borate.", "electronic_dielectric_constant": 4.74, "static_dielectric_constant": 25.5, "mean_born_charges_e": {"La": 4.35, "O": -2.6, "Zr": 5.18}}, "notes_on_the_results": {"remarks": ["2 of the 6 melts showed Bragg peaks at first, and ended amorphous only when cooled again, faster."]}, "run_times": ["r²SCAN+rVV10 relaxation, perturbation theory with a field and Allen–Feldman sums in our DFT code (98 atoms): 587 s on 16 vCPUs (AMD EPYC)."]}